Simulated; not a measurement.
{"formula": "CsCuTe3", "space_group": "C2/c", "property": "orbital make-up of the electronic states", "method": {"name": "r²SCAN+rVV10, with Löwdin's projections of the states", "program": "our DFT code", "known_error": "In our tests on 61 crystals, our DFT code and VASP agreed within 0.05 eV on a centre and 1 point on a share nine times in ten, but another choice of orbitals often changes a share by 10 to 60% of itself, and typically moves a centre by 0.1 eV, or by 0.3 for an early metal's d and 0.7 for a metal's p."}, "notes": ["Our DFT code projects the states on free atoms' orbitals, made orthogonal by Löwdin's method, and our own script averages over energy, so counts and shares are approximate.", "A shell's centre is the mean energy of the middle 80% of its filled states, over all its element's atoms, and its marks are the means around their 10% and 90% points. Its count includes its share of the bonds, so a formally empty shell has one too.", "Energies are from the valence-band top, and states are counted down to −12 eV, or −17 for Cs 5p, Te 5s and Te 5p. A shell may have gaps between its marks, so its centre is a mean and needn't be a level. Weight in a distant band can pull a mark far out, and the centre too.", "The shares of the highest filled and the lowest empty state are means over any states that are degenerate with them. Those within 0.3 eV can differ, since a flatter band nearby can outweigh that state.", "The rest of the states lies in shells that aren't named, such as most elements' outer s, or in no orbital, as between the atoms. Most metals' empty p shells aren't projected on, so their neighbours' counts and shares take in part of that weight.", "The empty d shell of Cs isn't projected on, so the other atoms' shares take in part of that weight.", "These states are calculated without spin–orbit coupling, which would split Cs 5p and Te 5p.", "The remaining notes are on the crystal's structure and ground state.", "r²SCAN+rVV10 puts Cu's and Ag's filled d levels too high, so such a compound's gap is typically 0.6 to 1.1 eV too narrow, and can close."], "values": {"filled_shells": {"Cs 5p": {"electrons_per_atom": 6.0, "centre_eV": -8.8, "lower_mark_eV": -8.9, "upper_mark_eV": -8.6}, "Cu 3d": {"electrons_per_atom": 9.8, "centre_eV": -2.56, "lower_mark_eV": -3.6, "upper_mark_eV": -1.6}, "Te 5s": {"electrons_per_atom": 1.9, "centre_eV": -11.28, "lower_mark_eV": -12.8, "upper_mark_eV": -7.4}, "Te 5p": {"electrons_per_atom": 4.4, "centre_eV": -2.72, "lower_mark_eV": -5.6, "upper_mark_eV": -0.9}}, "shares_within_0.3_eV_of_the_valence_band_top_percent": {"Te 5p": 76, "Cu 3d": 15, "Te 5s": 3, "the rest": 7}, "shares_within_0.3_eV_of_the_conduction_band_bottom_percent": {"Te 5p": 82, "Te 5s": 6, "Cu 3d": 4, "the rest": 8}, "shares_of_the_highest_filled_state_percent": {"Te 5p": 76, "Cu 3d": 16, "Te 5s": 2, "the rest": 6}, "shares_of_the_lowest_empty_state_percent": {"Te 5p": 64, "Cu 3d": 13, "Te 5s": 10, "the rest": 13}}, "structure": {"cell": {"a": 7.145, "b": 12.467, "c": 8.035, "beta": 102.14}, "sites": [["Cs", "4e", 0, 0.1887, 0.25], ["Cu", "4e", 0, 0.4827, 0.25], ["Te", "4e", 0, 0.8074, 0.25], ["Te", "8f", 0.2189, 0.443, 0.0506]], "relaxed_in": "r²SCAN+rVV10", "starting_structure": "a calculated one from the Alexandria database"}, "ground_state": {"method": "r²SCAN+rVV10", "program": "our DFT code", "energy_above_hull_meV_per_atom": 60, "magnetic_order": "none"}, "notes_on_the_results": {"notes": ["The highest energy at which Cs 5p holds most of the states is −8.63 eV, and the next band begins 3.10 eV above that."]}, "run_times": {"this_property": ["Our DFT code, r²SCAN+rVV10 single point with density of states (10 atoms, 100 k-points, 567-point k-mesh for the density of states): 23 s on 16 vCPUs (AMD EPYC)."]}}